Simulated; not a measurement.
{"material": "amorphous SiO₂/largely crystalline HfO₂ with an oxide layer of 50% Bi and 50% Ca", "family": "dipole layers between amorphous silica and largely crystalline hafnia", "design": {"dopant": "Ca", "codopant": "Bi", "share": 50}, "added_cations_1e14_per_cm2": {"Bi": 3.63, "Ca": 3.63}, "method": "Learned potentials made this structure. NEP89 quenched the two films, and PET-MAD relaxed them, and then, with every mass set to 25 u, melted the middle of the stack at 5000 K, held it at 3200 K for 4.5 ps, cooled it to 1400 K in 9 ps and then to 100 K, and relaxed it. r²SCAN at 500 eV (PAW, Γ point, dipole correction) then relaxed it for up to 12 steps, towards 0.12 eV/Å. Atoms tagged 0 stayed where the potentials put them, and those tagged 2 moved as one body. The undoped stacks' and crystalline oxides' values were calculated beforehand in the DFT code, with the same PAW files. A threshold shift is the vacuum step of a blank, which is the same stack with a layer of HfO₂, less this stack's.", "check_against_measurements": "This method missed its check: for six elements, differences between mean shifts were 0.32 V off, where 0.25 was allowed and predicting no change gives 0.44. That supports a large change's direction, and not its size. The other quantities are unchecked. No measured shift was compared for Bi. No measured shift was compared for Ca.", "limits": "There is no silicon channel, gate metal or fixed charge, and the layer was put at the interface by hand. The potentials have no explicit long-range electrostatics. PET-MAD's energies favour large dipoles more than r²SCAN's do, so it probably exaggerates differences between layers. The slab's free faces can set its gap. The melt's height is fixed by an assumed volume for each oxide, which the added thickness mostly repeats.", "note": "This is one small glass. Its step scatters from glass to glass by 0.6 to 1.2 V, depending on the layer, so only the mean of many is a prediction. A state's shares are as the DFT code divides it among the atoms, and another division would give other shares.", "zero_of_the_shifts": "The blank only adds HfO₂ to HfO₂, which should shift nothing, yet its vacuum step lies 0.26 ± 0.05 V from that of the stack with no layer, for an unknown cause. So the zero of these shifts is unsure by about that much, and those from the blank were mostly more negative than the measured ones.", "threshold_shift_of_all_cells_V": {"mean": -0.897, "standard_error": 0.081, "cells": 127, "mean_from_the_stack_with_no_layer": -0.626}, "r2SCAN": {"vacuum_step_hafnia_less_silica_eV": -1.939, "slab_gap_eV": 3.275, "highest_filled_state_shares": {"Si": 0.04, "O": 0.94, "Hf": 0.0, "Ca": 0.02, "Bi": 0.0}, "lowest_empty_state_shares": {"Si": 0.01, "O": 0.42, "Hf": 0.06, "Ca": 0.02, "Bi": 0.49}, "threshold_shift_V": 0.431, "largest_force_left_eV_per_angstrom": 1.06, "dopants": {"Bi": {"effective_coordination_number": 3.17, "oxygen_bond_angstrom": 2.131, "share_of_its_oxygens_on_Si": 0.25, "share_of_its_oxygens_on_Hf": 0.83}, "Ca": {"effective_coordination_number": 5.38, "oxygen_bond_angstrom": 2.38, "share_of_its_oxygens_on_Si": 0.42, "share_of_its_oxygens_on_Hf": 0.58}}, "Si_O_Si_bridges": 44, "oxygens_on_one_Si": 8, "O_O_bonds": 0}, "structure_from_the_learned_potentials": {"cell_angstrom": [10.5, 10.5, 29.0], "elements": "Si O O O O O O Si O Si O O Si O Si Si O O O O O O O Si O Si Si Si O Si O O Si O Si O O O Si Si O O O O O O Si Si O O O O O O Si Si O O O O O Si Si O O O O Si O Si O Si O Hf Hf O Hf Hf Hf O O Hf Hf O O Hf Hf O Hf O O O O O O O Hf O Hf Hf O O O Hf O O O O O O Hf O O Hf O O O Hf O O O Hf O O O Hf O Hf O O O O O O O Hf Hf O Hf Hf O O O O Ca Ca O O O O O Bi Bi O O O O Ca Bi Ca O Bi", "tags": "000101010101000101100110101010011100000101101001111000110010110010111110122221212221221211212122211112212211221111111222222112211121212112212111111111111111111111", "positions_angstrom": [[4.192, 7.309, 6.255], [10.113, 2.678, 6.931], [5.676, 0.878, 5.133], [3.628, 2.824, 10.451], [7.445, 2.252, 6.639], [3.843, 7.328, 12.243], [2.158, 2.069, 6.41], [5.637, 9.878, 10.988], [2.629, 6.923, 6.028], [1.279, 2.365, 12.533], [1.363, 6.406, 8.356], [2.209, 5.817, 10.76], [7.486, 5.762, 8.59], [6.693, 7.176, 8.476], [5.198, 10.013, 5.952], [8.036, 0.366, 9.688], [8.448, 8.192, 6.389], [7.538, 5.154, 10.046], [9.022, 9.496, 13.479], [10.499, 6.681, 5.988], [5.989, 3.708, 5.265], [2.881, 2.358, 12.963], [2.336, 8.35, 10.41], [3.377, 1.341, 7.205], [2.23, 9.237, 13.147], [1.363, 6.176, 6.728], [8.105, 10.438, 12.569], [5.959, 2.256, 6.015], [6.436, 0.518, 10.098], [1.162, 3.162, 7.091], [6.44, 9.789, 6.973], [9.334, 5.102, 11.861], [1.394, 7.006, 9.914], [6.685, 9.65, 12.247], [8.837, 1.728, 7.236], [5.156, 6.067, 5.896], [8.263, 9.516, 8.792], [6.666, 4.734, 7.635], [5.213, 7.354, 9.093], [10.194, 4.942, 13.231], [4.788, 8.552, 5.349], [4.143, 10.02, 11.616], [4.708, 6.122, 10.014], [4.737, 2.256, 7.116], [7.158, 3.814, 12.204], [1.644, 3.34, 8.647], [6.424, 5.077, 6.041], [6.7, 2.636, 13.137], [5.298, 2.165, 12.478], [4.146, 4.658, 12.212], [0.857, 3.888, 12.807], [8.926, 6.031, 7.906], [8.643, 1.626, 8.843], [3.774, 10.405, 6.621], [4.024, 3.046, 12.002], [7.722, 5.202, 11.647], [4.245, 7.67, 7.853], [7.83, 5.786, 5.541], [5.446, 8.619, 10.039], [1.404, 4.589, 6.405], [7.398, 7.838, 16.407], [3.052, 8.759, 11.846], [8.938, 6.659, 6.396], [8.978, 0.225, 6.624], [0.662, 1.304, 13.585], [2.813, 1.052, 8.703], [10.43, 7.347, 10.338], [2.294, 2.268, 9.697], [1.256, 1.946, 10.938], [3.724, 5.977, 11.318], [7.23, 6.524, 12.362], [8.029, 9.513, 7.181], [9.731, 2.029, 18.742], [9.545, 1.542, 23.44], [4.297, 9.376, 22.339], [0.798, 7.937, 23.864], [6.046, 1.541, 23.441], [0.712, 3.248, 18.042], [9.545, 6.792, 23.439], [4.312, 1.52, 19.922], [2.547, 8.259, 22.047], [7.795, 9.379, 22.342], [2.547, 6.789, 23.436], [3.355, 6.828, 18.313], [0.793, 5.496, 23.806], [0.796, 4.125, 22.338], [9.698, 5.93, 19.575], [7.791, 5.498, 23.813], [2.642, 0.364, 19.756], [5.843, 7.308, 18.751], [7.797, 2.691, 23.866], [9.27, 9.826, 18.065], [6.046, 3.011, 22.051], [2.566, 9.564, 18.174], [7.797, 7.94, 23.867], [4.296, 7.937, 23.865], [7.795, 4.128, 22.34], [4.3, 4.708, 20.112], [7.737, 8.291, 18.348], [6.012, 0.5, 19.736], [7.738, 9.559, 20.176], [2.546, 3.009, 22.045], [4.294, 2.688, 23.865], [4.415, 8.598, 18.182], [7.791, 0.249, 23.815], [9.534, 0.29, 21.855], [6.206, 1.866, 18.139], [6.073, 9.783, 18.073], [0.799, 2.687, 23.864], [2.542, 0.285, 21.854], [2.414, 5.634, 19.704], [6.377, 4.468, 18.09], [1.323, 7.505, 16.408], [6.08, 1.605, 16.12], [0.07, 6.437, 13.658], [4.325, 9.478, 20.151], [9.357, 4.119, 14.396], [0.797, 9.375, 22.338], [9.545, 8.263, 22.051], [6.041, 0.288, 21.855], [0.793, 0.246, 23.808], [4.296, 4.126, 22.338], [2.543, 5.534, 21.853], [8.037, 2.69, 16.58], [2.001, 1.964, 18.831], [6.046, 6.789, 23.44], [6.04, 5.538, 21.853], [6.205, 5.607, 19.713], [7.693, 1.612, 20.12], [9.576, 7.358, 18.052], [4.297, 0.246, 23.81], [0.707, 9.931, 20.038], [6.047, 8.262, 22.051], [0.968, 7.03, 19.61], [9.534, 5.538, 21.854], [7.871, 3.048, 18.668], [9.343, 0.371, 19.785], [9.546, 3.013, 22.051], [2.546, 1.54, 23.438], [0.596, 8.771, 17.855], [4.296, 5.495, 23.809], [4.353, 8.12, 16.162], [7.842, 4.35, 20.241], [9.445, 4.553, 18.027], [0.531, 8.48, 14.386], [2.692, 0.746, 14.827], [6.438, 3.123, 14.671], [0.672, 10.055, 16.089], [8.813, 0.146, 11.103], [0.767, 4.41, 20.103], [4.186, 1.893, 16.197], [9.913, 1.193, 15.398], [6.14, 8.356, 14.864], [2.276, 4.592, 17.888], [7.77, 1.41, 13.192], [6.209, 10.406, 15.211], [7.93, 6.836, 19.852], [4.131, 3.046, 18.296], [2.95, 6.3, 16.301], [9.154, 7.636, 11.952], [0.784, 2.516, 16.225], [7.939, 4.649, 15.814]]}, "structure_after_r2SCAN": {"cell_angstrom": [10.5, 10.5, 29.0], "elements": "Si O O O O O O Si O Si O O Si O Si Si O O O O O O O Si O Si Si Si O Si O O Si O Si O O O Si Si O O O O O O Si Si O O O O O O Si Si O O O O O Si Si O O O O Si O Si O Si O Hf Hf O Hf Hf Hf O O Hf Hf O O Hf Hf O Hf O O O O O O O Hf O Hf Hf O O O Hf O O O O O O Hf O O Hf O O O Hf O O O Hf O O O Hf O Hf O O O O O O O Hf Hf O Hf Hf O O O O Ca Ca O O O O O Bi Bi O O O O Ca Bi Ca O Bi", "tags": "000101010101000101100110101010011100000101101001111000110010110010111110122221212221221211212122211112212211221111111222222112211121212112212111111111111111111111", "positions_angstrom": [[4.192, 7.309, 6.255], [10.113, 2.678, 6.931], [5.676, 0.878, 5.133], [3.645, 2.871, 10.348], [7.445, 2.252, 6.639], [3.926, 7.264, 12.216], [2.158, 2.069, 6.41], [5.675, 9.86, 10.944], [2.629, 6.923, 6.028], [1.404, 2.36, 12.493], [1.363, 6.406, 8.356], [2.248, 5.789, 10.749], [7.486, 5.762, 8.59], [6.693, 7.176, 8.476], [5.198, 10.013, 5.952], [8.062, 0.368, 9.673], [8.448, 8.192, 6.389], [7.558, 5.237, 10.08], [9.072, 9.261, 13.307], [10.499, 6.681, 5.988], [5.989, 3.708, 5.265], [3.01, 2.289, 12.869], [2.436, 8.304, 10.378], [3.377, 1.341, 7.205], [2.31, 9.158, 13.115], [1.363, 6.176, 6.728], [8.21, 10.276, 12.46], [5.959, 2.256, 6.015], [6.47, 0.517, 10.096], [1.162, 3.162, 7.091], [6.44, 9.789, 6.973], [9.545, 4.923, 11.636], [1.439, 6.994, 9.914], [6.819, 9.441, 12.078], [8.837, 1.728, 7.236], [5.156, 6.067, 5.896], [8.263, 9.516, 8.792], [6.666, 4.734, 7.635], [5.213, 7.354, 9.093], [10.321, 4.876, 13.086], [4.788, 8.552, 5.349], [4.225, 9.968, 11.661], [4.75, 6.093, 9.984], [4.737, 2.256, 7.116], [7.555, 3.256, 11.777], [1.644, 3.34, 8.647], [6.424, 5.077, 6.041], [6.773, 2.378, 12.856], [5.377, 2.036, 12.146], [4.26, 4.595, 12.13], [1.083, 3.909, 12.805], [8.926, 6.031, 7.906], [8.643, 1.626, 8.843], [3.774, 10.405, 6.621], [4.108, 2.989, 11.88], [7.933, 4.769, 11.553], [4.245, 7.67, 7.853], [7.83, 5.786, 5.541], [5.419, 8.639, 9.984], [1.404, 4.589, 6.405], [7.34, 8.413, 16.098], [3.13, 8.696, 11.82], [8.938, 6.659, 6.396], [8.978, 0.225, 6.624], [0.728, 1.301, 13.485], [2.813, 1.052, 8.703], [10.502, 7.382, 10.4], [2.307, 2.277, 9.666], [1.299, 1.943, 10.908], [3.773, 5.917, 11.281], [7.37, 5.77, 12.647], [8.029, 9.513, 7.181], [9.714, 2.43, 18.314], [9.548, 2.014, 23.096], [4.3, 9.847, 21.994], [0.801, 8.408, 23.519], [6.049, 2.012, 23.096], [0.695, 3.682, 17.723], [9.548, 7.263, 23.094], [4.28, 1.972, 19.665], [2.55, 8.731, 21.702], [7.798, 9.85, 21.998], [2.55, 7.26, 23.092], [3.438, 7.256, 18.065], [0.796, 5.968, 23.461], [0.799, 4.597, 21.993], [9.685, 6.35, 19.263], [7.794, 5.97, 23.468], [2.636, 0.809, 19.427], [5.897, 7.884, 18.468], [7.8, 3.162, 23.522], [9.328, 10.244, 17.739], [6.049, 3.483, 21.706], [2.574, 9.993, 17.865], [7.8, 8.412, 23.522], [4.298, 8.408, 23.52], [7.798, 4.6, 21.996], [4.309, 5.156, 19.796], [7.798, 8.739, 18.013], [6.008, 1.022, 19.418], [7.71, 10.044, 19.793], [2.549, 3.48, 21.701], [4.297, 3.159, 23.52], [4.426, 9.07, 17.869], [7.794, 0.721, 23.47], [9.537, 0.761, 21.511], [6.116, 2.449, 17.951], [5.989, 10.452, 17.567], [0.802, 3.159, 23.52], [2.545, 0.756, 21.51], [2.422, 6.082, 19.401], [6.408, 5.031, 17.728], [1.308, 7.732, 16.238], [6.015, 1.636, 16.036], [0.031, 6.399, 13.521], [4.361, 9.943, 19.804], [9.387, 4.026, 14.139], [0.8, 9.847, 21.994], [9.548, 8.735, 21.706], [6.044, 0.76, 21.51], [0.796, 0.718, 23.463], [4.299, 4.598, 21.993], [2.546, 6.006, 21.509], [7.862, 2.979, 16.247], [1.972, 2.43, 18.597], [6.049, 7.26, 23.095], [6.043, 6.009, 21.508], [6.208, 6.103, 19.354], [7.731, 2.095, 19.762], [9.558, 7.758, 17.728], [4.3, 0.717, 23.466], [0.714, 10.358, 19.735], [6.05, 8.733, 21.707], [0.972, 7.48, 19.27], [9.537, 6.01, 21.509], [7.864, 3.54, 18.275], [9.344, 0.835, 19.43], [9.549, 3.484, 21.706], [2.549, 2.011, 23.093], [0.635, 9.118, 17.618], [4.299, 5.966, 23.465], [4.216, 8.558, 15.876], [7.822, 4.824, 19.9], [9.504, 4.952, 17.778], [0.504, 8.518, 14.226], [2.952, 0.533, 14.665], [6.383, 3.107, 14.239], [0.763, 10.262, 15.837], [8.896, 0.183, 11.048], [0.791, 4.863, 19.809], [4.193, 2.105, 16.074], [10.027, 1.454, 15.276], [5.964, 8.612, 14.597], [2.29, 5.031, 17.582], [7.755, 1.138, 13.224], [5.654, 10.642, 14.744], [7.945, 7.298, 19.537], [4.104, 3.48, 18.017], [2.981, 6.62, 16.076], [9.04, 7.372, 11.874], [0.854, 2.876, 15.962], [7.679, 4.763, 15.056]]}, "run_times": ["melt and quench of 2 cells with the learned potential PET-MAD, 64 runs (162 atoms): 3,067 to 6,773 s each on 4 vCPUs (AMD EPYC, Intel Xeon).", "r²SCAN relaxation, 128 runs (162 atoms): 112 to 903 s each on 16 vCPUs (AMD EPYC, Intel Xeon).", "HSE06 single point, 4 runs (162 atoms): 463 to 796 s each on 16 vCPUs (AMD EPYC)."]}